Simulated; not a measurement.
{"formula": "RbBi2", "space_group": "Fd-3m", "property": "formation and cohesive energy", "units": {"formation energy": "eV per atom", "cohesive energy": "eV per atom"}, "notes": ["These energies are for 0 K, without zero-point motion, and without spin–orbit coupling unless their method names it.", "The starting structure is a calculated one from the Materials Project, with 6 atoms in the primitive cell.", "A method without structure_from relaxed the crystal itself. Its time sums all of its runs on this crystal, with any search of magnetic orders. A method with structure_from starts from that ground state, whose runs its time leaves out, and so does one with relaxed_again_from, which then relaxes the crystal by its own method. Runs on elements and free atoms, which many crystals share, are mostly left out too. Machines differ, so like runs' times can differ severalfold. K-points are counted before symmetry."], "calculated": {"the local density approximation": [{"method": "LDA", "program": "our DFT code", "notes": ["Its PAW files were made for PBE, and in tests two programs' LDA formation energies typically differed by 0.01 eV per atom, and by 0.02 in oxides."], "values": {"formation energy": -0.359}, "vCPU_hours": 0.04, "longest_run": "Our DFT code, LDA single point with band energies (6 atoms, 432 k-points, bands at 45 k-points): 8 s on 4 vCPUs (AMD EPYC)"}], "GGAs": [{"method": "AM05", "program": "VASP 6.6.1", "values": {"formation energy": -0.307}}, {"method": "BLYP", "program": "our DFT code", "values": {"formation energy": -0.288}, "vCPU_hours": 0.38, "longest_run": "Our DFT code, PBEsol single point (6 atoms, 29×29×29 k-mesh): 2.6 min on 4 vCPUs (Intel Xeon)"}, {"method": "PBE", "program": "our DFT code", "values": {"formation energy": -0.307}, "vCPU_hours": 0.088, "longest_run": "Our DFT code, PBE single point (12 atoms, 108 k-points, spin-polarised, light settings): 14 s on 4 vCPUs (AMD EPYC)"}, {"method": "PBEsol", "program": "our DFT code", "values": {"formation energy": -0.329}, "vCPU_hours": 0.043, "longest_run": "Our DFT code, PBEsol relaxation (6 atoms, 432 k-points, 4 steps): 7 s on 4 vCPUs (AMD EPYC)"}, {"method": "revPBE", "program": "our DFT code", "values": {"formation energy": -0.286}, "vCPU_hours": 0.31, "longest_run": "Our DFT code, PBEsol single point (6 atoms, 29×29×29 k-mesh): 2.3 min on 4 vCPUs (Intel Xeon)"}, {"method": "RPBE", "program": "our DFT code", "values": {"formation energy": -0.279}, "vCPU_hours": 0.32, "longest_run": "Our DFT code, PBEsol single point (6 atoms, 29×29×29 k-mesh): 2.7 min on 4 vCPUs (Intel Xeon)"}], "GGAs with dispersion forces": [{"method": "BEEF-vdW", "program": "VASP 6.6.1", "values": {"formation energy": -0.309}}, {"method": "optB86b-vdW", "program": "VASP 6.6.1", "values": {"formation energy": -0.363}}, {"method": "optB88-vdW", "program": "VASP 6.6.1", "values": {"formation energy": -0.369}}, {"method": "PBE+D3", "program": "our DFT code", "values": {"formation energy": -0.323}, "vCPU_hours": 0.042, "longest_run": "Our DFT code, PBE+D3 single point with band energies (6 atoms, 432 k-points, bands at 45 k-points): 7 s on 4 vCPUs (AMD EPYC)"}, {"method": "rev-vdW-DF2", "program": "VASP 6.6.1", "values": {"formation energy": -0.345}}, {"method": "revPBE+D3", "program": "our DFT code", "values": {"formation energy": -0.294}, "vCPU_hours": 0.043, "longest_run": "Our DFT code, revPBE+D3 relaxation (6 atoms, 432 k-points, 4 steps): 7 s on 4 vCPUs (AMD EPYC)"}, {"method": "rVV10", "program": "VASP 6.6.1", "values": {"formation energy": -0.338}}, {"method": "vdW-DF-cx", "program": "VASP 6.6.1", "values": {"formation energy": -0.357}}, {"method": "vdW-DF2", "program": "VASP 6.6.1", "values": {"formation energy": -0.321}}, {"method": "vdW-DF3-opt2", "program": "VASP 6.6.1", "values": {"formation energy": -0.35}}], "meta-GGAs": [{"method": "MS2", "program": "VASP 6.6.1", "values": {"formation energy": -0.329}}, {"method": "revTPSS", "program": "VASP 6.6.1", "notes": ["In our tests this functional took one or more elements, which it isn't run on, to energies that seem too low by over 0.1 eV per atom. A compound could do the same."], "values": {"formation energy": -0.346}}, {"method": "r²SCAN", "program": "our DFT code", "values": {"formation energy": -0.366, "cohesive energy": 2.14}, "vCPU_hours": 0.49, "longest_run": "Our DFT code, PBEsol single point (6 atoms, 30×30×30 k-mesh): 2.1 min on 4 vCPUs (Intel Xeon)"}, {"method": "r²SCAN", "program": "VASP 6.6.1", "values": {"formation energy": -0.367, "cohesive energy": 2.13}}, {"method": "r²SCAN+D3", "program": "our DFT code", "values": {"formation energy": -0.377}, "vCPU_hours": 0.07, "longest_run": "Our DFT code, r²SCAN+D3 relaxation (6 atoms, 6×6×6 k-mesh, spin-polarised, 4 steps): 10 s on 4 vCPUs (AMD EPYC)"}, {"method": "r²SCAN+D4", "program": "our DFT code", "values": {"formation energy": -0.345}, "vCPU_hours": 0.069, "longest_run": "Our DFT code, r²SCAN+D4 relaxation (6 atoms, 6×6×6 k-mesh, spin-polarised, 5 steps): 11 s on 4 vCPUs (AMD EPYC)"}, {"method": "r²SCAN+rVV10", "program": "our DFT code", "values": {"formation energy": -0.382, "cohesive energy": 2.36}, "vCPU_hours": 0.84, "longest_run": "Our DFT code, PBEsol single point (6 atoms, 30×30×30 k-mesh): 3.1 min on 4 vCPUs (Intel Xeon)"}, {"method": "r²SCAN+rVV10, corrected for spin–orbit coupling", "program": "our DFT code", "structure_from": "r²SCAN+rVV10", "spin_orbit_shift_from": {"formation energy": "r²SCAN+rVV10+SOC in our DFT code"}, "values": {"formation energy": -0.41}, "vCPU_hours": 0.11, "longest_run": "Our DFT code, r²SCAN+rVV10+SOC single point with density of states (6 atoms, 8×8×8 k-mesh, 16×16×16 k-mesh for the density of states): 98 s on 4 vCPUs (Intel Xeon)"}, {"method": "r²SCAN, corrected for spin–orbit coupling", "program": "our DFT code", "structure_from": "r²SCAN", "spin_orbit_shift_from": {"formation energy": "r²SCAN+SOC in our DFT code"}, "values": {"formation energy": -0.392}, "vCPU_hours": 0.052, "longest_run": "Our DFT code, r²SCAN+SOC single point with density of states (6 atoms, 8×8×8 k-mesh, 16×16×16 k-mesh for the density of states): 47 s on 4 vCPUs (Intel Xeon)"}], "hybrid functionals": [{"method": "B3LYP", "program": "our DFT code", "values": {"formation energy": -0.28}, "vCPU_hours": 0.98, "longest_run": "Our DFT code, PBEsol single point (6 atoms, 30×30×30 k-mesh): 2.1 min on 4 vCPUs (Intel Xeon)"}, {"method": "HSE06", "program": "our DFT code", "values": {"formation energy": -0.308}, "vCPU_hours": 0.98, "longest_run": "Our DFT code, PBEsol single point (6 atoms, 30×30×30 k-mesh): 2.1 min on 4 vCPUs (Intel Xeon)"}, {"method": "HSE06+D3", "program": "our DFT code", "values": {"formation energy": -0.353}, "vCPU_hours": 0.4, "longest_run": "Our DFT code, HSE06+D3 relaxation (6 atoms, 4×4×4 k-mesh, 4 steps): 57 s on 16 vCPUs (AMD EPYC)"}, {"method": "HSEsol", "program": "our DFT code", "values": {"formation energy": -0.323}, "vCPU_hours": 0.29, "longest_run": "Our DFT code, HSEsol relaxation (6 atoms, 4×4×4 k-mesh, 4 steps): 50 s on 16 vCPUs (AMD EPYC)"}, {"method": "PBE0", "program": "our DFT code", "values": {"formation energy": -0.293}, "vCPU_hours": 0.29, "longest_run": "Our DFT code, PBE0 relaxation (6 atoms, 4×4×4 k-mesh, 3 steps): 48 s on 16 vCPUs (AMD EPYC)"}, {"method": "r²SCAN0", "program": "our DFT code", "values": {"formation energy": -0.322}, "vCPU_hours": 0.32, "longest_run": "Our DFT code, r²SCAN0 relaxation (6 atoms, 4×4×4 k-mesh, 3 steps): 57 s on 16 vCPUs (Intel Xeon)"}, {"method": "r²SCANh", "program": "our DFT code", "values": {"formation energy": -0.346}, "vCPU_hours": 0.36, "longest_run": "Our DFT code, r²SCANh relaxation (6 atoms, 4×4×4 k-mesh, 3 steps): 63 s on 16 vCPUs (Intel Xeon)"}, {"method": "HSE06, corrected for spin–orbit coupling", "program": "our DFT code", "structure_from": "HSE06", "spin_orbit_shift_from": {"formation energy": "r²SCAN+SOC in our DFT code"}, "values": {"formation energy": -0.334}, "vCPU_hours": 0.074, "longest_run": "Our DFT code, r²SCAN+SOC single point with density of states (6 atoms, 8×8×8 k-mesh, 16×16×16 k-mesh for the density of states): 67 s on 4 vCPUs (Intel Xeon)"}]}, "without_a_value": [{"methods": ["SCAN in VASP"], "why": "Our set-up doesn't run it."}, {"methods": ["OFR2 in VASP"], "why": "Our set-up doesn't run it."}]}